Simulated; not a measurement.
{"guest": "F", "face": "Cu(100)", "about": "F on the face and between the atoms under it. That bears on whether it gathers at the face of a growing film of Cu, or is buried in it.", "coverage": "3 F atoms in the cell, or 5.1 on each nm². One goes under the face while the others stay on their sites.", "method": "Plane-wave PAW DFT in VASP 6.6.1, with its usual datasets at 450 eV. rev-vdW-DF2 made the structures, from the proposals of the learned potential PET-MAD. RPBE, BEEF-vdW and r²SCAN+rVV10 are single points on those, with all lengths scaled to each one's own lattice. The face is an ideal one, in a small cell with no other defect, and energies are electronic unless they say otherwise. The slab is Cu63, 10.8 Å thick with its lowest 18 atoms held, in a cell of 0.59 nm² by 24.3 Å. Its k-mesh is 3×3 for structures and 7×7 for energies, which are extrapolated from a Gaussian smearing of 0.2 eV, and have a dipole correction. The slab's runs have no spin, and each state was tested for a magnet from one start in rev-vdW-DF2. Against rev-vdW-DF2's, lengths are +2.0% in RPBE, +1.6% in BEEF-vdW, -1.0% in r²SCAN+rVV10. A depth is measured from the surface that a ball of radius 4 Å traces as it rolls over the film's nuclei. An atom is on the face where that is negative, shallow down to 2.15 Å, and deep from there to 4.3 Å.", "search": "PET-MAD relaxed 64 layers on the lone atom's sites, and DFT 3 of them. The layer is the lowest whose atoms all stay apart and on the face. The atom that goes under is PET-MAD's most weakly bound, among those whose removal moves no other by over 0.9 Å, if there are any. PET-MAD relaxed 315 starts of that atom, on the face and under it, and found 29 minima that leave the other atoms on their sites. DFT relaxed the lowest few of each zone, and also started in up to three shallow holes where PET-MAD has no minimum. A zone's state is the lowest that ended there. Any structure in which whole planes of the film had slid was set aside, even if lower, since these values are for the unfaulted film. PET-MAD then tried 96 bands between near minima, and 48 pushes of the atom. A top is the highest saddle that DFT converged on the lowest route that was found between two states, and was followed down on both sides. A route may begin at any site on the face whose depth is less than −0.8 Å, since moves along the face are taken to be easier. A lower state or route may exist, and a hop this near the face needn't have the bulk's barrier. Last, as a test, each buried state with a film atom over 0.6 Å off its clean site was shaken at random, by about 0.08 Å an atom, and relaxed again. One such shake can miss an unstable state.", "known_errors": ["Our check against measurements, mostly quoted ones, had only lone atoms in pure metals, with no halogen and only two on a lattice site. It added the interstitials' zero-point energies. For the deepest H's energy against the enthalpy of solution in the bulk, in 14 cases (H), rev-vdW-DF2 was off by a mean 0.11 eV (24% of their mean size), and by 21% in the changes between them, which met our mark. The first figure is 42% in RPBE, 52% in BEEF-vdW and 23% in r²SCAN+rVV10. For the face's state against the deepest, beside the enthalpy of segregation, in 15 cases (C, S, Si and H), rev-vdW-DF2 was off by a mean 0.29 eV (23% of their mean size), and by 56% in the changes between them, which missed our mark. The first figure is 25% in RPBE, 25% in BEEF-vdW and 30% in r²SCAN+rVV10. Those on a lattice site were off by 0.70 eV (50%) and 0.75 eV (79%), against measurements that we had marked beforehand as weak.", "For the barriers against measured ones, most of which are of diffusion in the bulk and were set beside the inner hop's, in 15 cases (C, H, N and O), rev-vdW-DF2 was off by a mean 0.24 eV (18% of their mean size), and by 34% in the changes between them, which missed our mark. The first figure is 17% in RPBE, 19% in BEEF-vdW and 19% in r²SCAN+rVV10.", "In random samples, the differences between a case's states and tops moved by a mean 0.01 eV (1% of their mean size) and at most 0.10 eV, in 174 cases, with two more k-points each way in rev-vdW-DF2. Lone atoms' formation energies then moved by a mean 0.01 eV (1% of their mean size) and at most 0.14 eV, in 171 cases. The Bader charges' grid wasn't tested.", "Our DFT code, a second code with its own datasets, differed on the energies between states and tops by a mean 0.02 eV (1% of their mean size) and at most 0.14 eV, in 122 cases, and in r²SCAN+rVV10 by a mean 0.02 eV (1% of their mean size) and at most 0.15 eV, in 122 cases. It didn't repeat the formation energies.", "On lattice sites, a larger slab moved those differences in rev-vdW-DF2 by a mean 0.11 eV (13% of their mean size) and at most 0.53 eV, in 18 cases, and the formation energies by a mean 0.09 eV (5% of their mean size) and at most 0.59 eV, in 20 cases.", "Between the atoms, a larger slab moved those differences in rev-vdW-DF2 by a mean 0.08 eV (4% of their mean size) and at most 0.37 eV, in 9 cases, and the formation energies by a mean 0.05 eV (4% of their mean size) and at most 0.20 eV, in 9 cases.", "With three times the starts, on the same potential, 1 of 119 states and 1 of 15 tops were new or over 0.05 eV lower."], "states": {"on the face": {"mean_formation_energy_eV": {"from": "HF less ½ H2, in the gas", "rev-vdW-DF2": -0.35, "RPBE": -0.11, "BEEF-vdW": -0.33, "r²SCAN+rVV10": -0.57, "range": "0.46 eV, 135% of their mean size", "signs": "agree"}, "in_rev-vdW-DF2": {"depth_Å": -1.66, "height_over_the_clean_face's_outermost_atoms_Å": 1.52, "nearest_neighbours_Å": {"Cu": [1.96, 1.97]}, "nearest_other_guest_Å": 3.82, "bader_charge_e": -0.67, "largest_move_of_a_film_atom_Å": 0.12, "strain_energy_of_the_film_without_its_guests_on_the_structures_mesh_eV": 0.14, "wavenumbers_cm-1": "59 257 357", "it_and_its_neighbours_Å": "F 0.00 0.00 1.52; Cu 1.35 0.02 0.09; Cu -1.35 0.02 0.10; F -3.82 -3.81 1.52; F 0.00 -3.81 1.23"}}, "shallow": "No minimum was found that leaves the other atoms on their sites. DFT's starts there ended 3 with a further guest on another site and 1 on the face.", "deep": {"energy_over_that_on_the_face_eV": {"rev-vdW-DF2": 2.88, "RPBE": 2.81, "BEEF-vdW": 2.64, "r²SCAN+rVV10": 3.18, "range": "0.54 eV, 19% of their mean size", "signs": "agree"}, "in_rev-vdW-DF2": {"depth_Å": 2.4, "height_over_the_clean_face's_outermost_atoms_Å": -2.36, "nearest_neighbours_Å": {"Cu": [2.01, 2.01, 2.08, 2.1]}, "nearest_other_guest_Å": 5.7, "bader_charge_e": -0.74, "largest_move_of_a_film_atom_Å": 1.15, "strain_energy_of_the_film_without_its_guests_on_the_structures_mesh_eV": 2.26, "wavenumbers_cm-1": "201 222 372", "it_and_its_neighbours_Å": "F 0.00 0.00 -2.36; Cu 0.56 -1.27 -0.91; Cu -1.35 0.66 -3.71; Cu 1.51 0.71 -3.61; Cu 0.19 1.89 -1.48; F 1.50 -3.64 2.01; F -2.17 -3.58 1.52"}}}, "barriers": {"rates": "By transition-state theory for one atom, at kT/h over the highest in free energy of the top and the two states, with no tunnelling or count of equivalent paths. Only that atom vibrates, harmonically and as in rev-vdW-DF2, with modes under 50 cm⁻¹ raised to that. At a top it has the two modes across its own motion.", "°C": [200, 300, 400], "from the face to the deep state": {"route": "PET-MAD's route has 4 saddles, of which DFT tried the highest 3. DFT tried the tops of 3 routes.", "inward": {"barrier_eV": {"rev-vdW-DF2": 3.11, "RPBE": 3.05, "BEEF-vdW": 2.84, "r²SCAN+rVV10": 3.41, "range": "0.57 eV, 18% of their mean size"}, "rev-vdW-DF2_zero_point_change_to_the_top_eV": 0.0, "rev-vdW-DF2_prefactor_at_300_°C_per_s": "1.6e+12", "log10_rate_constant_per_s": {"rev-vdW-DF2": [-20.9, -15.2, -11.1], "RPBE": [-20.3, -14.6, -10.6], "BEEF-vdW": [-18.0, -12.7, -9.0], "r²SCAN+rVV10": [-24.1, -17.8, -13.3], "range": [6.1, 5.1, 4.3]}}, "outward": {"barrier_eV": {"rev-vdW-DF2": 0.23, "RPBE": 0.24, "BEEF-vdW": 0.2, "r²SCAN+rVV10": 0.23, "range": "0.04 eV, 18% of their mean size"}, "rev-vdW-DF2_zero_point_change_to_the_top_eV": -0.01, "rev-vdW-DF2_prefactor_at_300_°C_per_s": "4.2e+12", "log10_rate_constant_per_s": {"rev-vdW-DF2": [10.3, 10.7, 11.0], "RPBE": [10.2, 10.6, 10.9], "BEEF-vdW": [10.6, 11.0, 11.2], "r²SCAN+rVV10": [10.3, 10.7, 11.0], "range": [0.4, 0.4, 0.3]}}, "top_in_rev-vdW-DF2": {"depth_Å": 1.4, "height_over_the_clean_face's_outermost_atoms_Å": -1.26, "nearest_neighbours_Å": {"Cu": [1.97, 1.98, 2.1, 2.22]}, "nearest_other_guest_Å": 4.17, "bader_charge_e": -0.75, "largest_move_of_a_film_atom_Å": 1.22, "strain_energy_of_the_film_without_its_guests_on_the_structures_mesh_eV": 2.47, "wavenumbers_cm-1": "263 374", "it_and_its_neighbours_Å": "F 0.00 0.00 -1.26; Cu 0.77 -1.72 -1.83; Cu 1.25 1.53 -1.11; Cu -1.79 0.98 -1.77; Cu -0.71 0.57 0.76; F 0.45 -3.04 1.55; F -3.65 3.24 1.64"}, "minima_on_its_two_sides_in_rev-vdW-DF2": {"outer": {"is": "with a further guest on another site", "depth_Å": -1.66, "eV_against_the_top_on_the_structures_mesh": -3.21}, "inner": {"is": "with a further guest on another site", "depth_Å": 2.25, "eV_against_the_top_on_the_structures_mesh": -0.31}}}}, "doubts": ["Some of these results are doubtful; see the notes after them."], "notes_on_the_results": {"doubts": ["The deep state isn't the lowest that was found. A structure with a further guest on another site lies 0.08 eV lower, in rev-vdW-DF2 on the structures' mesh, and such structures weren't sought for themselves.", "The top before the deep state isn't on PET-MAD's lowest route, which gave none in DFT, so it may be too high. The search hadn't ended after 170 DFT calculations.", "The top before the deep state has a minimum on its inner side that lies 0.08 eV under that side's state, so the barrier from there is that much higher."]}, "run_times": ["rev-vdW-DF2 single points on a crystal at several volumes in VASP (1 atoms): 406 s on 16 vCPUs (AMD EPYC).", "RPBE single points on a crystal at several volumes in VASP (1 atoms): 24 s on 16 vCPUs (AMD EPYC).", "BEEF-vdW single points on a crystal at several volumes in VASP (1 atoms): 333 s on 16 vCPUs (AMD EPYC).", "r²SCAN+rVV10 single points on a crystal at several volumes in VASP (1 atoms): 81 s on 16 vCPUs (AMD EPYC).", "a search with the learned potential PET-MAD, 8 runs (63 to 66 atoms): 14 to 5,700 s each on 16 vCPUs (AMD EPYC, Intel Xeon).", "rev-vdW-DF2 relaxation of a slab in VASP, with the learned potential PET-MAD choosing the steps, 21 runs (63 to 66 atoms): 374 to 5,060 s each on 16 vCPUs (AMD EPYC, Intel Xeon).", "rev-vdW-DF2 single point on a slab in VASP, with Bader's charges by critic2, 8 runs (63 to 66 atoms): 1,129 to 2,164 s each on 16 vCPUs (AMD EPYC, Intel Xeon).", "RPBE, BEEF-vdW and r²SCAN+rVV10 single points on a slab in VASP, 4 runs (63 to 66 atoms): 5,183 to 8,849 s each on 16 vCPUs (AMD EPYC, Intel Xeon).", "rev-vdW-DF2 test for spin in VASP (63 atoms): 1,705 s on 16 vCPUs (AMD EPYC).", "rev-vdW-DF2 test for spin, force constants of a guest, and single point without it in VASP, 4 runs (66 atoms): 1,739 to 3,686 s each on 16 vCPUs (AMD EPYC, Intel Xeon).", "rev-vdW-DF2 search for a saddle in VASP, with the learned potential PET-MAD choosing the steps, 7 runs (66 atoms): 1,313 to 2,747 s each on 16 vCPUs (AMD EPYC, Intel Xeon).", "rev-vdW-DF2 relaxations from a saddle's two sides in VASP, with the learned potential PET-MAD choosing the steps, 2 runs (66 atoms): 4,164 to 7,111 s each on 16 vCPUs (Intel Xeon).", "rev-vdW-DF2 band between two minima in VASP, with the learned potential PET-MAD choosing the steps (66 atoms): 18,985 s on 32 vCPUs (AMD EPYC).", "rev-vdW-DF2 relaxation of a molecule, and its single points in four functionals, in VASP, 2 runs (2 atoms): 132 to 278 s each on 16 vCPUs (AMD EPYC, Intel Xeon)."]}